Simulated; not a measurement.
{"formula": "CsRbFeI4", "space_group": "P-1", "property": "magnetic ordering temperature, exchange couplings and magnons", "method": {"name": "r²SCAN+U+rVV10 (U = 2.5 eV on Fe) fit to collinear orders' energies, with a classical Monte Carlo", "program": "The DFT code and UppASD 6.0.2", "known_error": "On oxides and fluorides with a U it was mostly too low, and came within a quarter of the measured ordering temperature for 7 of 9 in our first test but only 1 of 11 in a second, where it gave 0.1 to 2 times the measured one, and it was far too high for a ferromagnetic iodide."}, "notes": ["These values belong to the calculated collinear order, which may well not be the real one, and another order would have others.", "The couplings are from the energies of collinear orders, with the relaxed crystal held. 17 runs were made, in cells of up to 56 atoms. The k-meshes have 6 to 12 points.", "The model leaves out anisotropy, which can hold a collinear order against a small gain.", "The Curie–Weiss temperature is much rougher than an ordering temperature, and can have the wrong sign where couplings compete.", "A coupling's neighbours are the number of such pairs that an atom of its first site has, on average.", "With the same couplings, quantum spins S would have mean-field and Curie–Weiss temperatures (S + 1)/S times as large as these classical ones.", "With a U the couplings and magnons may still be too strong. Classical spins order too low, which can hide that in the temperature.", "The values leave out spin–orbit coupling.", "The remaining notes are on the crystal's structure and ground state.", "In our tests on five chlorides and bromides, the gap in r²SCAN with a U was up to 1.5 eV too narrow.", "r²SCAN+U+rVV10 can choose the wrong magnetic order, or give one to a crystal that really has none.", "With a U, an order of the d orbitals can distort a crystal far more than it really does."], "caution": "Some of these results are doubtful; see the notes after them.", "structure": {"cell": {"a": 7.412, "b": 8.184, "c": 10.707, "alpha": 89.83, "beta": 71.55, "gamma": 89.06}, "sites": [["Cs", "2i", 0.2139, 0.2528, 0.0877], ["Rb", "2i", 0.3407, 0.7619, 0.4635], ["Fe", "2i", 0.1007, 0.2506, 0.7116], ["I", "2i", 0.1803, 0.2436, 0.4506], ["I", "2i", 0.2603, 0.7482, 0.1428], ["I", "2i", 0.2683, 0.9897, 0.7765], ["I", "2i", 0.2751, 0.5087, 0.7641]], "relaxed_in": "r²SCAN+U+rVV10 (U = 2.5 eV on Fe)", "starting_structure": "a calculated one from the Alexandria database"}, "values": {"neel_temperature_K": null, "mean_field_temperature_K": null, "curie_weiss_temperature_K": -8.0, "model_keeps_the_order": false, "magnon_bandwidth_meV": null, "mean_spins_with_what_they_induce_μB": {"Fe": 4.0}, "chief_couplings": [{"pair": "Fe–Fe", "distance_Å": 6.65, "neighbours": 1, "spins": "opposed", "J_meV": 0.03}, {"pair": "Fe–Fe", "distance_Å": 7.15, "neighbours": 1, "spins": "parallel", "J_meV": -0.22}, {"pair": "Fe–Fe", "distance_Å": 7.17, "neighbours": 1, "spins": "opposed", "J_meV": -0.37}, {"pair": "Fe–Fe", "distance_Å": 7.41, "neighbours": 1, "spins": "parallel", "J_meV": -0.29}, {"pair": "Fe–Fe", "distance_Å": 7.41, "neighbours": 2, "spins": "opposed", "J_meV": -0.04}, {"pair": "Fe–Fe", "distance_Å": 7.48, "neighbours": 1, "spins": "opposed", "J_meV": -0.39}, {"pair": "Fe–Fe", "distance_Å": 8.18, "neighbours": 2, "spins": "opposed", "J_meV": -0.36}]}, "ground_state": {"method": "r²SCAN+U+rVV10", "program": "dft", "energy_above_hull_meV_per_atom": 0, "magnetic_order": "antiferromagnetic"}, "notes_on_the_results": {"notes": ["They are fitted to E = −Σ J e·e over pairs of unit vectors, so a positive J favours parallel spins. There are 8 couplings, out to 8.2 Å, which take in those of longer bonds. Of the couplings, 1 is too small to tell from none, and taken as none. The fit misses the energies by 0.01 meV per spin, where those energies span 1.6 meV per spin.", "All of one atom's couplings add up to: Fe +1.04 meV. In such a sum each counts as positive where it favours this order. In the model, parallel spins lie 1.5 meV per spin above this order, with the structure held.", "Cooled in UppASD, the model ends in a spiral or canted state, 0.06 meV per spin below this order. That gain is 9.8% of the cooled state's energy. In that state the Fe–Fe pairs at 7.41 Å that are parallel in this order have a mean cosine of −0.15, and the Fe–Fe pairs at 8.18 Å that are opposed in this order have a mean cosine of −0.69.", "In a classical Monte Carlo (UppASD) the cooled state orders at 2.0 K, against 4.3 K in mean field. Since that state isn't the collinear order that was calculated, neither of its temperatures is given as a value.", "The remaining notes are on the crystal's structure and ground state.", "The crystal's relaxation began in space group P2_1/m with 14 atoms in the primitive cell, and didn't keep that symmetry."]}, "run_times": {"this_property": ["r²SCAN+U+rVV10 single point, 17 runs (spin-polarised): from 20 s (28 atoms, 12 k-points) to 3.0 min (56 atoms, 8 k-points) on 16 vCPUs, summing to 23 min.", "UppASD, classical Heisenberg Monte Carlo temperature scan with the model's ground state (4 spins and 18 couplings per cell, supercells of some thousands of spins): 43 s on 16 vCPUs (Intel Xeon).", "Together these used 6.3 vCPU-hours."]}}